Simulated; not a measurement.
{"material": "amorphous Ge₁₉In₁₃Se₆₈", "family": "infrared chalcogenide glasses", "design": {"base": "Se", "second": "In", "second_percent": 13, "third": "Ge", "third_percent": 19, "fourth": null, "fourth_percent": 0}, "nominal_atomic_percent": {"Ge": 19.0, "In": 13.0, "Se": 68.0}, "method": "One cell of this glass, which learned potentials quenched from the melt and DFT then relaxed. One cell's values scatter about the glass's. The melts were cooled under a load, which was chosen to bring six trial glasses near their measured densities. So fast a quench leaves more disorder than a real glass has, and the composition may really crystallise or unmix. VASP then calculated the cells in r²SCAN+rVV10 at one k-point, without spin. A cell counts as relaxed if no force is over 0.15 eV/Å. A learned potential proposes how the ions follow a strain or a field, and directions in which it slides are pinned. That can leave one cell's modulus a fifth too high. The moduli are Voigt's averages, an upper bound. Neighbours are counted within 0.4 Å of the sum of their covalent radii but not across four-membered rings, and their means are over the atoms. The mean bond length averages each kind of bond's median. The formation energy is from the elements' crystals and molecules, whose runs had their own cutoff and k-meshes, with no correction. The electrons' responses are plain r²SCAN's. The spectrum is of independent electrons on a finer mesh, with the empty bands raised by HSE06's shift. Tauc's line is fitted where α is 100,000 to 400,000 per cm. The index is at 1550 nm, from that spectrum alone. The index leaves out the defects' absorption, below the Tauc gap or under 0.25 eV in r²SCAN. A nearly gapless cell's index can be a fifth from the others'.", "check_against_measurements": {"summary": "Against measurements on chalcogenide films and glasses, this method's mean error, and its root-mean-square error in a change, were: density 3% low and 4% (32 cases, and 1 with no value); Young's modulus 14% low and 20% (32 cases); index 7% high and 11% (18 cases); dielectric constant κ 4% high and 24% (8 cases, and 2 with no value); Tauc gap 22% low and 29% (27 cases). Over amorphous materials of all sorts, they were 1% high and 2% for 50 bond lengths, and 1% high and 13% for 53 coordination numbers. Between like materials the Tauc gap did no better than predicting no change. There were too few cases to judge dielectric constant κ. No formation energy or thermal conductivity was compared.", "properties": {"density": {"bar": "met", "least_change_taken_as_resolved": "10%"}, "Young's modulus": {"bar": "missed, with an error in a change of 20%, against a bar of 13% and 44% for predicting no change", "least_change_taken_as_resolved": "22%"}, "refractive index": {"bar": "missed, with an error in a change of 11%, against a bar of 3.5% and 22% for predicting no change", "least_change_taken_as_resolved": "13%"}, "mean bond length": {"bar": "missed, with an error in a change of 2.7% among films, against a bar of 2% and 22% for predicting no change", "least_change_taken_as_resolved": "4%"}, "mean coordination number": {"bar": "missed, with an error in a change of 13% (15% among films), against a bar of 10% and 69% for predicting no change", "least_change_taken_as_resolved": "17%"}}, "failed": {"Tauc gap, between like materials": "an error in a change of 29%, against a bar of 9% and 24% for predicting no change"}}, "atoms_in_the_cell": {"Ge": 19, "In": 14, "Se": 69}, "density_g_per_cm3": 4.67, "youngs_modulus_gpa": 18.783, "mean_coordination": 2.882, "mean_bond_length_angstrom": 2.488, "formation_energy_ev_per_atom": -0.299, "bulk_modulus_gpa": 17.256, "shear_modulus_gpa": 7.122, "failures": [], "structure_from_the_learned_potential": {"cubic_cell_side_angstrom": 14.358, "positions_angstrom": {"Ge": [[2.306, 8.25, 14.115], [4.099, 4.13, 10.181], [11.735, 3.328, 8.502], [8.079, 11.147, 5.629], [2.789, 1.655, 3.402], [13.031, 6.346, 9.349], [5.986, 1.794, 11.588], [10.253, 8.074, 10.988], [12.395, 4.279, 5.056], [5.575, 10.64, 11.511], [10.808, 10.291, 13.956], [9.864, 1.706, 6.02], [4.883, 11.749, 7.811], [4.716, 8.969, 2.04], [3.243, 14.168, 5.781], [13.407, 13.077, 10.254], [0.051, 7.098, 5.766], [1.523, 0.586, 0.281], [5.443, 5.928, 7.349]], "In": [[0.652, 11.97, 7.529], [8.368, 2.501, 0.08], [3.346, 3.022, 13.831], [12.947, 7.887, 0.891], [2.322, 5.824, 3.061], [9.839, 6.343, 14.044], [8.917, 0.008, 3.153], [10.728, 11.167, 8.425], [7.995, 13.14, 13.603], [6.962, 8.418, 8.903], [2.153, 10.272, 10.735], [11.493, 12.149, 4.739], [6.939, 7.795, 4.627], [11.843, 3.897, 1.367]], "Se": [[11.852, 1.511, 0.33], [1.577, 5.347, 5.503], [6.647, 11.43, 9.418], [7.636, 0.149, 11.371], [12.16, 6.654, 5.179], [3.76, 11.093, 1.635], [5.675, 11.306, 5.532], [2.935, 10.346, 8.164], [7.016, 5.237, 4.236], [13.127, 9.926, 13.657], [6.956, 9.289, 2.505], [12.61, 10.766, 6.644], [13.44, 3.14, 6.855], [9.754, 10.182, 11.866], [0.77, 12.959, 13.556], [1.611, 8.006, 11.887], [5.153, 4.543, 5.465], [4.375, 14.051, 7.876], [7.784, 1.039, 5.235], [2.216, 1.977, 5.708], [0.906, 0.484, 2.57], [2.752, 2.235, 9.683], [9.131, 11.771, 3.535], [10.143, 8.542, 1.146], [5.341, 8.241, 6.724], [7.243, 0.419, 1.238], [8.803, 6.362, 11.731], [3.502, 5.833, 8.697], [9.054, 9.008, 5.664], [3.631, 3.637, 2.281], [10.24, 1.538, 12.965], [0.74, 8.838, 4.238], [3.635, 11.86, 12.009], [3.9, 0.532, 0.291], [6.767, 10.881, 13.539], [5.463, 8.346, 11.019], [12.368, 5.667, 13.884], [0.077, 7.803, 8.048], [1.022, 6.504, 0.853], [12.89, 9.2, 3.361], [7.532, 5.855, 8.355], [3.755, 7.841, 3.86], [3.59, 1.126, 11.584], [11.419, 0.735, 2.858], [4.558, 0.099, 3.806], [11.801, 0.36, 5.352], [13.672, 3.785, 3.146], [10.324, 12.474, 0.286], [13.17, 13.675, 12.516], [6.274, 3.428, 13.338], [14.038, 10.803, 9.917], [13.008, 11.444, 2.689], [10.992, 5.567, 8.452], [4.582, 7.742, 0.017], [12.595, 7.791, 11.177], [10.096, 3.805, 4.948], [11.077, 13.193, 9.967], [3.537, 5.095, 12.244], [9.85, 1.91, 8.367], [9.236, 4.529, 1.535], [9.696, 8.688, 8.737], [0.106, 4.573, 10.092], [8.899, 12.593, 7.244], [0.312, 14.27, 8.697], [6.27, 3.218, 9.744], [1.681, 10.232, 0.998], [1.829, 12.372, 5.241], [0.768, 2.592, 13.719], [12.81, 2.989, 10.596]]}}, "structure_relaxed_by_dft": {"cubic_cell_side_angstrom": 14.423, "positions_angstrom": {"Ge": [[2.312, 8.269, 14.173], [4.084, 4.192, 10.229], [11.804, 3.322, 8.541], [8.101, 11.19, 5.65], [2.817, 1.659, 3.398], [13.048, 6.388, 9.388], [6.026, 1.841, 11.625], [10.241, 8.097, 11.065], [12.481, 4.295, 5.114], [5.62, 10.71, 11.518], [10.853, 10.318, 14.073], [9.954, 1.686, 6.034], [4.891, 11.803, 7.818], [4.769, 8.947, 2.031], [3.237, 14.221, 5.791], [13.468, 13.113, 10.313], [0.041, 7.136, 5.79], [1.588, 0.607, 0.255], [5.439, 5.987, 7.418]], "In": [[0.64, 12.027, 7.569], [8.412, 2.491, 0.078], [3.428, 3.07, 13.883], [12.968, 7.915, 0.934], [2.322, 5.833, 3.075], [9.872, 6.332, 14.109], [8.992, 14.42, 3.137], [10.796, 11.164, 8.469], [8.113, 13.275, 13.623], [6.982, 8.536, 8.941], [2.199, 10.333, 10.767], [11.455, 12.194, 4.859], [6.898, 7.869, 4.675], [11.886, 3.878, 1.394]], "Se": [[11.946, 1.511, 0.28], [1.589, 5.407, 5.542], [6.706, 11.442, 9.398], [7.707, 0.208, 11.376], [12.213, 6.673, 5.205], [3.834, 11.101, 1.597], [5.702, 11.396, 5.544], [2.951, 10.384, 8.184], [7.024, 5.286, 4.3], [13.167, 9.964, 13.769], [7.017, 9.263, 2.463], [12.681, 10.776, 6.684], [13.515, 3.126, 6.906], [9.734, 10.207, 11.998], [0.825, 13.044, 13.564], [1.588, 8.08, 11.951], [5.175, 4.574, 5.535], [4.36, 14.103, 7.904], [7.863, 1.046, 5.236], [2.22, 1.971, 5.696], [0.934, 0.489, 2.53], [2.755, 2.3, 9.746], [9.131, 11.8, 3.541], [10.188, 8.541, 1.183], [5.33, 8.302, 6.788], [7.269, 0.4, 1.233], [8.803, 6.364, 11.789], [3.464, 5.874, 8.716], [9.046, 9.033, 5.721], [3.67, 3.651, 2.278], [10.276, 1.472, 13.01], [0.711, 8.897, 4.282], [3.699, 11.948, 12.021], [3.949, 0.496, 0.251], [6.801, 11.005, 13.572], [5.484, 8.412, 11.071], [12.416, 5.682, 13.971], [0.06, 7.824, 8.09], [0.996, 6.575, 0.872], [12.919, 9.261, 3.405], [7.518, 5.924, 8.452], [3.784, 7.87, 3.864], [3.618, 1.215, 11.687], [11.509, 0.715, 2.871], [4.576, 0.086, 3.818], [11.896, 0.353, 5.352], [13.747, 3.802, 3.186], [10.403, 12.529, 0.292], [13.246, 13.701, 12.596], [6.336, 3.482, 13.367], [14.122, 10.845, 9.965], [12.969, 11.517, 2.76], [11.036, 5.56, 8.485], [4.576, 7.714, 0.02], [12.582, 7.822, 11.234], [10.187, 3.793, 4.97], [11.131, 13.191, 10.026], [3.592, 5.176, 12.299], [9.896, 1.923, 8.384], [9.273, 4.517, 1.56], [9.722, 8.702, 8.802], [0.064, 4.628, 10.209], [9.042, 12.641, 7.206], [0.307, 14.335, 8.768], [6.262, 3.266, 9.751], [1.739, 10.326, 0.935], [1.815, 12.428, 5.264], [0.818, 2.602, 13.735], [12.855, 3.014, 10.669]]}}, "run_times": ["melt and quench on a learned NEP in LAMMPS, and an anneal on PET-MAD-S 1.6, 6 runs (98 to 102 atoms): 1,202 to 1,331 s each on 4 vCPUs (AMD EPYC).", "r²SCAN+rVV10 relaxation in VASP, 6 runs (98 to 102 atoms): 440 to 2,274 s each on 16 vCPUs (AMD EPYC).", "r²SCAN response to a field in VASP, 3 runs (98 to 102 atoms): 2,129 to 4,482 s each on 16 vCPUs (AMD EPYC).", "r²SCAN+rVV10 force constants in VASP, 3 runs (98 to 102 atoms): 686 to 1,368 s each on 16 vCPUs (AMD EPYC).", "r²SCAN+rVV10 elastic constants in VASP, 6 runs (98 to 102 atoms): 685 to 1,260 s each on 16 vCPUs (AMD EPYC, Intel Xeon).", "HSE06 levels in VASP, 4 runs (98 to 102 atoms): 152 to 443 s each on 16 vCPUs (AMD EPYC, Intel Xeon).", "r²SCAN optical spectrum in VASP, 4 runs (98 to 102 atoms): 476 to 1,348 s each on 16 vCPUs (AMD EPYC).", "r²SCAN response to a field in VASP, with no result: 182 s on 16 vCPUs (AMD EPYC)."]}